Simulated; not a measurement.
{"formula": "Mn2ZnAs2", "space_group": "C2", "property": "relaxed structure and ground state", "method": {"name": "HSEsol", "program": "dft", "in_general": "The crystal is relaxed with density functional theory in a plane-wave PAW code, using HSEsol, a hybrid of PBEsol with a quarter of exact exchange at short range, with spin. DFT starts from a learned potential's guess (PET-MAD or PET-OMat) where that lies near the starting structure, and from the starting structure too where the guess goes far. A few collinear magnetic orders are tried wherever a moment survives, and the relaxation keeps the starting symmetry unless such an order lowers it. All this is at 0 K, for perfectly ordered crystals, without zero-point energy, spin–orbit coupling, a Hubbard U or long-range dispersion forces. Here r²SCAN relaxes each crystal first and searches its magnetic orders. HSEsol then relaxes it again on a coarser k-mesh, and its energy is corrected to the usual mesh by the change that r²SCAN shows between the two. In HSE06, where we tested it, that leaves an error of about 2 meV per atom in an insulator, and up to 20 in a metal. Where both functionals give a crystal no moments and a gap of over 0.15 eV, and r²SCAN shows that the coarser mesh displaces its structure, that is corrected in the same way.", "caveats": ["HSEsol keeps HSE06's screening length, which HSE06's authors chose partly by its agreement with 13 solids' measured band gaps, and this crystal may have been among them.", "This follows a structure of 1991, with all the Zn in octahedra. The real crystal may have Zn and Mn mixed."]}, "structure": {"cell": {"a": 6.616, "b": 4.519, "c": 6.643, "beta": 99.02}, "sites": [["Mn", "4c", 0.172, 0, 0.3682], ["Zn", "2a", 0, 0.2706, 0], ["As", "4c", 0.2159, 0.0139, 0.7629]], "relaxed_in": "HSEsol", "starting_structure": "a calculated one from the Materials Project", "before_relaxation": {"space_group": "P-3m1", "cell": {"a": 3.958, "c": 6.418}, "sites": [["Mn", "2d", "1/3", "2/3", 0.3775], ["Zn", "1a", 0, 0, 0], ["As", "2d", "1/3", "2/3", 0.7563]]}}, "values": {"volume_Å3_per_atom": 19.62, "density_g_per_cm3": 5.5, "formation_energy_eV_per_atom": -0.355, "band_gap_eV": 1.09, "least_direct_gap_eV": 1.3, "magnetic_order": "antiferromagnetic", "net_spin_moment_μB_per_formula_unit": 0.0, "largest_atomic_spin_moment_μB": 4.18}, "notes_on_the_results": {"notes": ["Relaxed Mn₂ZnAs₂: space group C2, 5 atoms in the primitive cell, 19.62 Å³ per atom, 5.50 g/cm³", "The crystal began in space group P-3m1 with 5 atoms in the primitive cell, and lost some of that symmetry.", "Neighbours: Mn has 4 As at 2.52 to 2.63 Å, 1 Zn at 2.81 Å and 3 Mn (2 at 2.94 and 1 at 3.08 Å) [MnAs₄ tetrahedron, angles 101 to 123°]. Zn has 4 As (2 at 2.51 and 2 at 2.56 Å) and 2 Mn at 2.81 Å [ZnAs₄ tetrahedron, angles 99 to 128°]. As has 2 Zn at 2.51 and 2.56 Å and 4 Mn at 2.52 to 2.63 Å.", "Formation energy: −0.355 eV per atom, from antiferromagnetic δ-Mn (space group Im-3m, not its usual form), hcp Zn (space group P6_3/mmc) and black As (space group Cmce; HSEsol puts this form 19 meV per atom lower than grey As).", "Magnetism: antiferromagnetic, with no net moment. Spins are opposed in all of the Mn–Mn pairs at 2.94 Å and in none at 3.08 Å. The moments within atomic spheres, whose radii are about 0.4 of each atom's shortest bond and so grow with it, are Mn ±4.18 μB. r²SCAN searched the magnetic orders from 19 collinear starts, and its best with opposed spins was then relaxed in HSEsol, as were parallel spins. In HSEsol it lies 293 meV per Mn below them, give or take 50 on these k-meshes. So that difference isn't given as the energy between orders. In r²SCAN itself, the best order with opposed spins lies 350 meV per Mn below parallel spins. The parallel state has little or no gap there.", "r²SCAN had relaxed the crystal to 19.50 Å³ per atom.", "Band gap (HSEsol): 1.09 eV, indirect. The least direct gap is 1.30 eV. That is in the zone of the magnetic cell, which is twice as large as the crystal's primitive cell and folds its bands. On this structure r²SCAN's gap is 0.64 eV, and its least direct gap is 0.78 eV."]}, "run_times": {"this_calculation": ["The learned potential PET-OMat, first guess at the structure, which DFT may not use (5 atoms): 8 s on 4 vCPUs (AMD EPYC).", "r²SCAN single point, 12 runs (spin-polarised): from 9 s (10 atoms, 32 k-points) to 28 s (5 atoms, 384 k-points, light settings) on 4 vCPUs, summing to 3.2 min.", "r²SCAN single point, 25 runs (spin-polarised): from 9 s (10 atoms, 288 k-points, light settings) to 66 s (20 atoms, 256 k-points) on 16 vCPUs, summing to 8.9 min.", "r²SCAN relaxation, 13 runs (spin-polarised): from 4 s (5 atoms, 450 k-points, 2 steps) to 83 s (20 atoms, 105 k-points, 7 steps) on 16 vCPUs, summing to 5.9 min.", "HSEsol single point, 5 runs (spin-polarised): from 88 s (10 atoms, 32 k-points) to 6.0 min (20 atoms, 16 k-points) on 16 vCPUs (AMD EPYC), summing to 16 min.", "HSEsol relaxation, 2 runs (spin-polarised): 11 min (10 atoms, 32 k-points, 6 steps) and 38 min (20 atoms, 16 k-points, 7 steps) on 16 vCPUs.", "r²SCAN single point with band energies, 3 runs (10 atoms, 225 k-points, spin-polarised): from 10 s (bands at 10 k-points) to 29 s (bands at 181 k-points) on 16 vCPUs (AMD EPYC), summing to 50 s.", "HSEsol single point with band energies (10 atoms, 50 k-points, bands at 6 k-points, spin-polarised): 3.5 min on 16 vCPUs (AMD EPYC).", "Together these used 23 vCPU-hours."]}}